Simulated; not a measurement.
{"series": "A film of tetragonal (P4mm) BaTiO₃ (001), 17 cation planes thick, at the polar bulk's lattice, between Fe(001) electrodes", "what_changes": "the film's endings", "about": "These values are gathered from the members' own records, and the series may have further members that aren't given here. A pair of members is compared in the methods that have both. The methods disagree on it if two put it in opposite orders, each by more than any stated margin, and it's otherwise too close to tell if one is within that margin. Signs are counted likewise. A percentage is null where the mean size is within the margin. Agreement between methods doesn't show that they're right.", "quantities": [{"quantity": "the electron barrier at the top electrode, with the polarisation pointing towards it, with HSE06's band edges, in eV", "methods_and_checks": ["Each is a shorted, periodic stack at 0 K, relaxed in r²SCAN+rVV10 in VASP from one domain, with interfaces that the learned potential PET-MAD proposed. The other methods are single points on that structure. The electrodes are strained onto the film, by amounts and in cells that can differ between members. An alloy is one ordered arrangement. A stack with an electrode of pure Fe, Co or Ni has collinear spin, and any other has no spin, even if it's magnetic. A barrier is the distance from the Fermi level to the film's band edge, extrapolated to its outermost cations along the straight line of the electrostatic potential at its middle's atoms, whose slope is the field. In a polar (001) fluorite that line is fitted with a tail from each face, which falls to 31% a plane, so its field is the one that the middle would have without the faces' distortions. The values with HSE06's edges are r²SCAN+rVV10's, moved by HSE06's shift of the edge in the film's bulk, so for one bulk their changes are r²SCAN+rVV10's own. These ideal interfaces miss our marks against measured ones, which are rough, oxidised and full of defects. Our 52 barriers with HSE06's edges are a mean of 0.6 eV (28%) off, counting three that we couldn't calculate as wholly wrong, and their changes between electrodes 0.47 eV (94%), with 71% of signs right. In GaN the Fermi level always came out too near the valence band, by up to 1.2 eV. In our own tests, HSE06 in the whole stack differed from its edges alone by a mean of 0.15 eV, and by up to 0.7 (25%). An electrode twice as thick moved two stacks' barriers by up to 0.07 eV (3%), and Quantum ESPRESSO matched VASP's PBEsol barriers to a mean of 0.01 eV (under 1%). Faces of nearly the same energy can have very different barriers, and the search can miss a lower one. Between HfO₂, Hf₀.₅Zr₀.₅O₂ and ZrO₂ on one electrode, beyond the usual shift between those films, 30% of the barriers differed by over 0.25 eV (14% of their mean), and the worst by 2.5 eV, which can reverse the change on switching. So such a difference may come from the face that was found, and not from the film or electrode."]}, {"quantity": "the electron barrier at the top electrode, with the polarisation pointing towards it, in eV", "methods_and_checks": ["Each is a shorted, periodic stack at 0 K, relaxed in r²SCAN+rVV10 in VASP from one domain, with interfaces that the learned potential PET-MAD proposed. The other methods are single points on that structure. The electrodes are strained onto the film, by amounts and in cells that can differ between members. An alloy is one ordered arrangement. A stack with an electrode of pure Fe, Co or Ni has collinear spin, and any other has no spin, even if it's magnetic. A barrier is the distance from the Fermi level to the film's band edge, extrapolated to its outermost cations along the straight line of the electrostatic potential at its middle's atoms, whose slope is the field. In a polar (001) fluorite that line is fitted with a tail from each face, which falls to 31% a plane, so its field is the one that the middle would have without the faces' distortions. These ideal interfaces miss our marks against measured ones, which are rough, oxidised and full of defects. Our 52 barriers with HSE06's edges are a mean of 0.6 eV (28%) off, counting three that we couldn't calculate as wholly wrong, and their changes between electrodes 0.47 eV (94%), with 71% of signs right. In GaN the Fermi level always came out too near the valence band, by up to 1.2 eV. In our own tests, HSE06 in the whole stack differed from its edges alone by a mean of 0.15 eV, and by up to 0.7 (25%). An electrode twice as thick moved two stacks' barriers by up to 0.07 eV (3%), and Quantum ESPRESSO matched VASP's PBEsol barriers to a mean of 0.01 eV (under 1%). Faces of nearly the same energy can have very different barriers, and the search can miss a lower one. Between HfO₂, Hf₀.₅Zr₀.₅O₂ and ZrO₂ on one electrode, beyond the usual shift between those films, 30% of the barriers differed by over 0.25 eV (14% of their mean), and the worst by 2.5 eV, which can reverse the change on switching. So such a difference may come from the face that was found, and not from the film or electrode."], "members": [{"member": "ending in BaO", "note": "It has doubts on the k-mesh. ", "PBEsol": -0.26, "LDA": -0.26}, {"member": "ending in TiO₂", "note": "It has doubts on the k-mesh and a barrier that electrons in the film probably pin. ", "PBEsol": -0.22, "LDA": -0.22, "RPBE": -0.21}]}, {"quantity": "the electron barrier at the top electrode, with the polarisation pointing away from it, with HSE06's band edges, in eV", "methods_and_checks": ["Each is a shorted, periodic stack at 0 K, relaxed in r²SCAN+rVV10 in VASP from one domain, with interfaces that the learned potential PET-MAD proposed. The other methods are single points on that structure. The electrodes are strained onto the film, by amounts and in cells that can differ between members. An alloy is one ordered arrangement. A stack with an electrode of pure Fe, Co or Ni has collinear spin, and any other has no spin, even if it's magnetic. A barrier is the distance from the Fermi level to the film's band edge, extrapolated to its outermost cations along the straight line of the electrostatic potential at its middle's atoms, whose slope is the field. In a polar (001) fluorite that line is fitted with a tail from each face, which falls to 31% a plane, so its field is the one that the middle would have without the faces' distortions. The values with HSE06's edges are r²SCAN+rVV10's, moved by HSE06's shift of the edge in the film's bulk, so for one bulk their changes are r²SCAN+rVV10's own. These ideal interfaces miss our marks against measured ones, which are rough, oxidised and full of defects. Our 52 barriers with HSE06's edges are a mean of 0.6 eV (28%) off, counting three that we couldn't calculate as wholly wrong, and their changes between electrodes 0.47 eV (94%), with 71% of signs right. In GaN the Fermi level always came out too near the valence band, by up to 1.2 eV. In our own tests, HSE06 in the whole stack differed from its edges alone by a mean of 0.15 eV, and by up to 0.7 (25%). An electrode twice as thick moved two stacks' barriers by up to 0.07 eV (3%), and Quantum ESPRESSO matched VASP's PBEsol barriers to a mean of 0.01 eV (under 1%). Faces of nearly the same energy can have very different barriers, and the search can miss a lower one. Between HfO₂, Hf₀.₅Zr₀.₅O₂ and ZrO₂ on one electrode, beyond the usual shift between those films, 30% of the barriers differed by over 0.25 eV (14% of their mean), and the worst by 2.5 eV, which can reverse the change on switching. So such a difference may come from the face that was found, and not from the film or electrode."]}, {"quantity": "the electron barrier at the top electrode, with the polarisation pointing away from it, in eV", "methods_and_checks": ["Each is a shorted, periodic stack at 0 K, relaxed in r²SCAN+rVV10 in VASP from one domain, with interfaces that the learned potential PET-MAD proposed. The other methods are single points on that structure. The electrodes are strained onto the film, by amounts and in cells that can differ between members. An alloy is one ordered arrangement. A stack with an electrode of pure Fe, Co or Ni has collinear spin, and any other has no spin, even if it's magnetic. A barrier is the distance from the Fermi level to the film's band edge, extrapolated to its outermost cations along the straight line of the electrostatic potential at its middle's atoms, whose slope is the field. In a polar (001) fluorite that line is fitted with a tail from each face, which falls to 31% a plane, so its field is the one that the middle would have without the faces' distortions. These ideal interfaces miss our marks against measured ones, which are rough, oxidised and full of defects. Our 52 barriers with HSE06's edges are a mean of 0.6 eV (28%) off, counting three that we couldn't calculate as wholly wrong, and their changes between electrodes 0.47 eV (94%), with 71% of signs right. In GaN the Fermi level always came out too near the valence band, by up to 1.2 eV. In our own tests, HSE06 in the whole stack differed from its edges alone by a mean of 0.15 eV, and by up to 0.7 (25%). An electrode twice as thick moved two stacks' barriers by up to 0.07 eV (3%), and Quantum ESPRESSO matched VASP's PBEsol barriers to a mean of 0.01 eV (under 1%). Faces of nearly the same energy can have very different barriers, and the search can miss a lower one. Between HfO₂, Hf₀.₅Zr₀.₅O₂ and ZrO₂ on one electrode, beyond the usual shift between those films, 30% of the barriers differed by over 0.25 eV (14% of their mean), and the worst by 2.5 eV, which can reverse the change on switching. So such a difference may come from the face that was found, and not from the film or electrode."], "members": [{"member": "ending in BaO", "note": "It has doubts on the k-mesh. ", "r²SCAN+rVV10": -0.21, "PBEsol": -0.21, "LDA": -0.21}, {"member": "ending in TiO₂", "note": "It has doubts on the k-mesh and a barrier that electrons in the film probably pin. ", "r²SCAN+rVV10": 0.07, "RPBE": 0.07}]}, {"quantity": "the upward polarisation in the film's middle, as a share of the bulk's at the same strain, after relaxing from the upward state", "methods_and_checks": ["Each is a shorted, periodic stack at 0 K, relaxed in r²SCAN+rVV10 in VASP from one domain, with interfaces that the learned potential PET-MAD proposed. The other methods are single points on that structure. The electrodes are strained onto the film, by amounts and in cells that can differ between members. An alloy is one ordered arrangement. A stack with an electrode of pure Fe, Co or Ni has collinear spin, and any other has no spin, even if it's magnetic. The barriers' changes on switching also miss our mark. Eight are a mean of 0.7 eV (130%) from measured ones, which is worse than guessing no change. SrRuO₃'s screening length on BaTiO₃ is 2.1 and 3.4 times two measured ones. An electrode twice as thick moved two stacks' changes by 0.05 eV (14 and 10%). Faces of nearly the same energy can have very different barriers, and the search can miss a lower one. Between HfO₂, Hf₀.₅Zr₀.₅O₂ and ZrO₂ on one electrode, beyond the usual shift between those films, 30% of the barriers differed by over 0.25 eV (14% of their mean), and the worst by 2.5 eV, which can reverse the change on switching. So such a difference may come from the face that was found, and not from the film or electrode."], "members": [{"member": "ending in BaO", "note": "It has doubts on the k-mesh. ", "r²SCAN+rVV10": 0.73}, {"member": "ending in TiO₂", "note": "It has doubts on the k-mesh and a barrier that electrons in the film probably pin. ", "r²SCAN+rVV10": 0.9}]}, {"quantity": "the top electrode's electron barrier with the polarisation pointing away from it, less that with it pointing towards it, in eV", "methods_and_checks": ["Each is a shorted, periodic stack at 0 K, relaxed in r²SCAN+rVV10 in VASP from one domain, with interfaces that the learned potential PET-MAD proposed. The other methods are single points on that structure. The electrodes are strained onto the film, by amounts and in cells that can differ between members. An alloy is one ordered arrangement. A stack with an electrode of pure Fe, Co or Ni has collinear spin, and any other has no spin, even if it's magnetic. A barrier is the distance from the Fermi level to the film's band edge, extrapolated to its outermost cations along the straight line of the electrostatic potential at its middle's atoms, whose slope is the field. In a polar (001) fluorite that line is fitted with a tail from each face, which falls to 31% a plane, so its field is the one that the middle would have without the faces' distortions. A cubic electrode on a perovskite starts from one registry in both polarities, and otherwise each polarity has its own lowest interfaces. A change in their bonding can outweigh the imperfect screening, and reverse the sign. The barriers' changes on switching also miss our mark. Eight are a mean of 0.7 eV (130%) from measured ones, which is worse than guessing no change. SrRuO₃'s screening length on BaTiO₃ is 2.1 and 3.4 times two measured ones. An electrode twice as thick moved two stacks' changes by 0.05 eV (14 and 10%). Faces of nearly the same energy can have very different barriers, and the search can miss a lower one. Between HfO₂, Hf₀.₅Zr₀.₅O₂ and ZrO₂ on one electrode, beyond the usual shift between those films, 30% of the barriers differed by over 0.25 eV (14% of their mean), and the worst by 2.5 eV, which can reverse the change on switching. So such a difference may come from the face that was found, and not from the film or electrode."]}, {"quantity": "the top electrode's effective screening length, in Å", "methods_and_checks": ["Each is a shorted, periodic stack at 0 K, relaxed in r²SCAN+rVV10 in VASP from one domain, with interfaces that the learned potential PET-MAD proposed. The other methods are single points on that structure. The electrodes are strained onto the film, by amounts and in cells that can differ between members. An alloy is one ordered arrangement. A stack with an electrode of pure Fe, Co or Ni has collinear spin, and any other has no spin, even if it's magnetic. A barrier is the distance from the Fermi level to the film's band edge, extrapolated to its outermost cations along the straight line of the electrostatic potential at its middle's atoms, whose slope is the field. In a polar (001) fluorite that line is fitted with a tail from each face, which falls to 31% a plane, so its field is the one that the middle would have without the faces' distortions. The effective screening length is ε₀ times the barrier's change on switching, over the displacement field's. A cubic electrode on a perovskite starts from one registry in both polarities, and otherwise each polarity has its own lowest interfaces. A change in their bonding can outweigh the imperfect screening, and reverse the sign. The barriers' changes on switching also miss our mark. Eight are a mean of 0.7 eV (130%) from measured ones, which is worse than guessing no change. SrRuO₃'s screening length on BaTiO₃ is 2.1 and 3.4 times two measured ones. An electrode twice as thick moved two stacks' changes by 0.05 eV (14 and 10%). Faces of nearly the same energy can have very different barriers, and the search can miss a lower one. Between HfO₂, Hf₀.₅Zr₀.₅O₂ and ZrO₂ on one electrode, beyond the usual shift between those films, 30% of the barriers differed by over 0.25 eV (14% of their mean), and the worst by 2.5 eV, which can reverse the change on switching. So such a difference may come from the face that was found, and not from the film or electrode."]}, {"quantity": "the field along the polarisation, in MV/cm", "methods_and_checks": ["Each is a shorted, periodic stack at 0 K, relaxed in r²SCAN+rVV10 in VASP from one domain, with interfaces that the learned potential PET-MAD proposed. The other methods are single points on that structure. The electrodes are strained onto the film, by amounts and in cells that can differ between members. An alloy is one ordered arrangement. A stack with an electrode of pure Fe, Co or Ni has collinear spin, and any other has no spin, even if it's magnetic. A barrier is the distance from the Fermi level to the film's band edge, extrapolated to its outermost cations along the straight line of the electrostatic potential at its middle's atoms, whose slope is the field. In a polar (001) fluorite that line is fitted with a tail from each face, which falls to 31% a plane, so its field is the one that the middle would have without the faces' distortions. A cubic electrode on a perovskite starts from one registry in both polarities, and otherwise each polarity has its own lowest interfaces. A change in their bonding can outweigh the imperfect screening, and reverse the sign. The barriers' changes on switching also miss our mark. Eight are a mean of 0.7 eV (130%) from measured ones, which is worse than guessing no change. SrRuO₃'s screening length on BaTiO₃ is 2.1 and 3.4 times two measured ones. An electrode twice as thick moved two stacks' changes by 0.05 eV (14 and 10%). Faces of nearly the same energy can have very different barriers, and the search can miss a lower one. Between HfO₂, Hf₀.₅Zr₀.₅O₂ and ZrO₂ on one electrode, beyond the usual shift between those films, 30% of the barriers differed by over 0.25 eV (14% of their mean), and the worst by 2.5 eV, which can reverse the change on switching. So such a difference may come from the face that was found, and not from the film or electrode."]}]}